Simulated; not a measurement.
{"formula": "Ge2SeS", "space_group": "Pmc2_1", "property": "large polarons", "method": {"name": "r²SCAN+rVV10, by Fröhlich's model and Feynman's solution of it, from the band masses, the Born charges and the vibrations at Γ, with the response to a field in r²SCAN", "program": "dft", "known_error": "In our tests on six simple semiconductors and halides, the electrons' coupling lay within 20% of the value that follows from measurements in five (listed by Devreese, arXiv:cond-mat/0004497) and was half of it in CuCl (whose measured phonon we took from memory), and holes, edges of d or f bands and compounds of Pb, Bi or Po weren't tested."}, "notes": ["Spin–orbit coupling is left out. Where an edge is made of the levels of Se, other than s levels, it can change that carrier's mass severalfold, and the other values change with the mass.", "Masses are in electron masses, at the polar phonons' energy from each band edge, and α is the Fröhlich coupling. The model leaves out short-range forces, which can trap a carrier whatever its α.", "Here k is in the reciprocal vectors of the cell that is given.", "The remaining notes are on the crystal's structure and ground state.", "The gap in r²SCAN+rVV10 is typically 20 to 30% too narrow, by our tests."], "caution": "Some of these results are doubtful; see the notes after them.", "structure": {"cell": {"a": 3.703, "b": 4.499, "c": 10.748}, "sites": [["Ge", "2a", 0, 0.1086, 0], ["Ge", "2b", 0.5, 0.3558, 0.2485], ["Se", "2a", 0, 0.2617, 0.7685], ["S", "2b", 0.5, 0.2392, 0.4682]], "relaxed_in": "r²SCAN+rVV10", "starting_structure": "a calculated one from the Materials Project"}, "values": {"electron_frohlich_coupling": null, "electron_polaron_binding_meV": null, "electron_polaron_mass_m_e": null, "hole_frohlich_coupling": null, "hole_polaron_binding_meV": null, "hole_polaron_mass_m_e": null, "mean_longitudinal_polar_phonon_meV": 29}, "ground_state": {"method": "r²SCAN+rVV10", "program": "dft", "energy_above_hull_meV_per_atom": 31, "magnetic_order": "none"}, "notes_on_the_results": {"notes": ["ε∞ is 11.83 and ε₀ is 19.4, and 1/ε∞ − 1/ε₀, as a mean over directions, is 0.0329. The longitudinal polar modes that screen most lie between 22 and 39 meV.", "Electrons, at Γ: the conductivity mass is 0.27, and α uses ⟨√m⟩² = 0.45. Summed over the polar modes, α is 0.48, and with a mean phonon of 29 meV the length √(ħ/2mω) is 17.0 Å. The polaron is bound by 14.2 meV, and its mass is 0.31. With the band's anisotropy, the coupling is taken to add to the polaron's mass as α = 0.79 would in a round band. By direction and band, the masses run from about 0.099 to 1.9 or more, so one mass stands for them only roughly. None of these numbers for the electrons counts as a value, since in r²SCAN+rVV10 another valley at a point near k = (0.5, 0.11, 0), or a flat stretch of the band, lies within 0.05 eV of their edge, and the model leaves that out.", "Holes, at Γ: the conductivity mass is 1.2, and α uses ⟨√m⟩² = 1.3. Summed over the polar modes, α is 0.83, and with a mean phonon of 29 meV the length √(ħ/2mω) is 10.0 Å. The polaron is bound by 24.4 meV, and its mass is 1.4. With the band's anisotropy, the coupling is taken to add to the polaron's mass as α = 0.97 would in a round band. By direction and band, the masses run from about 0.63 to 2.5 or more, so one mass stands for them only roughly. None of these numbers for the holes counts as a value, since in r²SCAN+rVV10 another valley at the zone-boundary point k = (0, 0.5, 0), or a flat stretch of the band, lies within 0.05 eV of their edge, and the model leaves that out.", "With so narrow a calculated gap, ε∞ and a light band's mass can be far off, and the polarons' values with them."]}, "run_times": {"this_property": ["r²SCAN+rVV10 finite-difference Γ-point phonons with their ground state (8 atoms, 120 k-points): 42 s on 16 vCPUs (AMD EPYC).", "r²SCAN DFPT permittivity and Born charges with their ground state (8 atoms, 120 k-points, 360-point k-mesh for the density and further k-points of its own for the field's response): 6.0 min on 4 vCPUs (Intel Xeon Platinum 8488C).", "r²SCAN+rVV10 single point with band energies, 6 runs (8 atoms, 60 k-points): from 7 s (bands at 4 k-points) to 13 s (bands at 56 k-points) on 4 vCPUs (AMD EPYC), summing to 55 s.", "Together these used 39 vCPU-minutes."]}}